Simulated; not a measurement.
{"property": "binding energies and charge levels of a defect pair", "host": "zinc-blende ZnSe", "formula": "ZnSe", "space_group": "F-43m", "defect": "a vacancy of Se next to a vacancy of Zn", "symbol": "v_Se–v_Zn", "method": "The defects' values and the gaps are calculated by DFT, and not measured. The main ones are the hybrid HSE06's, with r²SCAN's beside them where those were obtained. The program is the DFT code, a plane-wave PAW code, at 420 eV, with one mean-value k-point in each supercell. In every functional the cell is held at r²SCAN's lattice, and the host's sites and the distances between them are r²SCAN's. At each charge r²SCAN relaxed many starts in the small cell (sites, bonds made or broken, spins and random moves), and the best of those in the main cell. HSE06 then relaxed the best few at the charges that might be stable, with further starts where a carrier might settle on one atom. Charged cells have Kumagai and Oba's correction (Phys. Rev. B 89, 195205), by our own code, with the static permittivity. Band edges are the perfect crystal's in the same functional, a hybrid's from a coarse mesh plus r²SCAN's change to a fine one, and they aren't shifted to the measured gap. As a check of the size, r²SCAN's lowest structures were relaxed again in the large cell. There is no spin–orbit coupling, dispersion term or vibrational energy. Each run's spin is collinear and fixed. Open shells with no net spin were tried only on dangling bonds in a covalent crystal, or where some moments had turned over by themselves. Holes on separate anions were mostly tried only with parallel spins, so their net spin is undecided.", "known_error": "Against 60 measured levels of pairs, most of them in Si and none a deep one in an oxide, this method's HSE06 missed by 0.09 eV on average and by at most 0.42, so close levels or spins may be in the wrong order, and 14 of the 60 came out metastable or at or beyond a band's edge. Against 18 measured binding energies HSE06 missed by 0.21 eV on average and by at most 0.74, nearly always binding too strongly. Other functionals' values weren't checked against measurements. Levels in wide-gap oxides and nitrides are probably less sure, since they move with the share of exact exchange. The large cell moved about 95% of r²SCAN's levels and bindings by 0.09 eV or less, though it tends to move a layered host's further. Searching 61 defects again, with three times the random moves, found a lower state in HSE06 for 5 of them, by 0.2 to 0.5 eV, and at 7 of 183 stable charges.", "definitions": "The two parts are nearest neighbours of their kinds of site, and an interstitial lies beside its partner or on an atom beside it. A binding energy is the separate parts' energy less the pair's, so it's positive where they attract. At a fixed charge the parts share it in the cheapest way that their counted states allow, which may leave a hole (h⁺) or an electron (e⁻) to the crystal. At a given Fermi level each has its own stable charge, and electrons come and go at that level. A neutral defect is the lowest of its neutral state and its charged ones with their carriers given to the crystal, at the band's edge or self-trapped. Each charge has the lowest sites, shape and spin that were found for it, so a level may join states on unlike sites. Levels are thermodynamic. Stable charges, structures and unlabelled values are HSE06's. A level at or just beyond an edge is of a localised state, and may lie inside the real gap, above all where HSE06's is too narrow. Another functional's values are for the same charges, from its own valence band, and may lie outside its own gap. They're left out where no such state was obtained in it, or its lowest isn't counted. A state isn't counted if a carrier has over 30% of its weight spread on the far half of the atoms, so shallow, hydrogen-like levels are missing, and such a donor or acceptor shows as charged across the gap. Nor is one in which the host breaks down at an extreme charge, by joining its anions with more holes than the parts bring or by further atoms leaving their sites, though most that have a milder charge's shape do count, as do most pairs with v_O at +2. Such states weren't searched in full. A state's energy is its cell's less the perfect cell's, with its electrons exchanged at the valence band's top and no reservoir for its atoms. Its nearest atoms are in Å from its middle. An atom's moment is the spin in its share of the cell, which can be a neighbour's dangling bond's. A small v is a vacancy.", "notes_with_values_in_HSE06_unless_they_name_another_method": ["Some of these results are doubtful; see the notes after them."], "band_gap_eV": {"HSE06": 2.42, "r2SCAN": 1.87}, "binding_energies": {"at_fixed_charge": [{"reaction": "v_Se(+2) + v_Zn(0) → v_Se–v_Zn(+2)", "binding_eV": {"HSE06": 0.98}}, {"reaction": "v_Se(+2) + v_Zn(-1) → v_Se–v_Zn(+1)", "binding_eV": {"HSE06": 1.52}}, {"reaction": "v_Se(+2) + v_Zn(-2) → v_Se–v_Zn(0)", "binding_eV": {"HSE06": 2.1, "r2SCAN": 2.04, "r2SCAN_in_the_large_cell": 2.02}}, {"reaction": "v_Se(0) + v_Zn(-2) → v_Se–v_Zn(-2)", "binding_eV": {"HSE06": 0.88, "r2SCAN": 0.85, "r2SCAN_in_the_large_cell": 0.86}}], "by_fermi_level_in_HSE06": [{"fermi_level": "the valence band's top", "reaction": "v_Se(+2) + v_Zn(+1) + e⁻ → v_Se–v_Zn(+2)", "doubt": "Undecided, since in HSE06 it would move by -0.5 eV with the rearranged states that aren't counted.", "binding_eV": {"HSE06": 0.93}}, {"fermi_level": "mid-gap", "reaction": "v_Se(+2) + v_Zn(-2) → v_Se–v_Zn(0)", "binding_eV": {"HSE06": 2.1}}, {"fermi_level": "the conduction band's bottom", "reaction": "v_Se(0) + v_Zn(-2) → v_Se–v_Zn(-2)", "binding_eV": {"HSE06": 0.88}}], "between_neutral_defects_in_HSE06": {"binding_eV": {"HSE06": 3.65}, "with_their_carriers_in_the_crystal": []}}, "stable_charges_in_HSE06": [2, 1, 0, -2], "charge_transition_levels": [{"transition": "(+2/+1)", "above_valence_band_eV": {"HSE06": 0.07}, "below_conduction_band_in_HSE06_eV": 2.35}, {"transition": "(+1/0)", "above_valence_band_eV": {"HSE06": 0.08}, "below_conduction_band_in_HSE06_eV": 2.34}, {"transition": "(0/-2)", "above_valence_band_eV": {"HSE06": 2.02, "r2SCAN": 1.64, "r2SCAN_in_the_large_cell": 1.63}, "below_conduction_band_in_HSE06_eV": 0.4}], "levels_of_metastable_charges_between": [{"transition": "(-1/-2)", "above_valence_band_eV": {"HSE06": 1.47, "r2SCAN": 1.12}, "below_conduction_band_in_HSE06_eV": 0.95}], "parts_alone": {"v_Se": {"stable_charges_in_HSE06": [2, 0], "charge_transition_levels": [{"transition": "(+2/0)", "above_valence_band_eV": {"HSE06": 1.41, "r2SCAN": 1.05, "r2SCAN_in_the_large_cell": 1.04}, "below_conduction_band_in_HSE06_eV": 1.01}], "levels_of_metastable_charges_between": [{"transition": "(+2/+1)", "above_valence_band_eV": {"HSE06": 1.88, "r2SCAN": 1.5, "r2SCAN_in_the_large_cell": 1.51}, "below_conduction_band_in_HSE06_eV": 0.53}, {"transition": "(+1/0)", "above_valence_band_eV": {"HSE06": 0.93, "r2SCAN": 0.59, "r2SCAN_in_the_large_cell": 0.58}, "below_conduction_band_in_HSE06_eV": 1.49}], "levels_at_or_just_beyond_an_edge_in_HSE06": [{"transition": "(0/-2)", "above_valence_band_eV": {"HSE06": 2.42, "r2SCAN": 1.94, "r2SCAN_in_the_large_cell": 1.94}, "below_conduction_band_in_HSE06_eV": 0.0}]}, "v_Zn": {"stable_charges_in_HSE06": [1, 0, -1, -2], "charge_transition_levels": [{"transition": "(+1/0)", "above_valence_band_eV": {"HSE06": 0.05, "r2SCAN": -0.33}, "below_conduction_band_in_HSE06_eV": 2.36}, {"transition": "(0/-1)", "above_valence_band_eV": {"HSE06": 0.6, "r2SCAN": 0.21, "r2SCAN_in_the_large_cell": 0.19}, "below_conduction_band_in_HSE06_eV": 1.82}, {"transition": "(-1/-2)", "above_valence_band_eV": {"HSE06": 0.67, "r2SCAN": 0.47, "r2SCAN_in_the_large_cell": 0.45}, "below_conduction_band_in_HSE06_eV": 1.75}]}}, "states": [{"method": "HSE06", "charge": 2, "stable_for_fermi_levels_eV": [0.0, 0.07], "net_spin_μB": 0, "structure": "A 4-fold site of Se is empty. A 4-fold site of Zn is empty. The two empty sites are 2.45 Å apart. Of the host's other atoms, these have drawn together: Se–Se from 4.01 to 2.40 Å. Of the host's other atoms, these have drawn apart: Zn–Se from 2.45 to 3.66 Å and Zn–Se from 2.45 to 3.65 Å.", "energy_eV": {"HSE06": 8793.435}, "of_which_Kumagai_Oba_correction_eV": 0.238, "nearest_atoms": ["Se 2.18 -0.16 -1.53", "Se 2.18 1.54 0.17", "Se -0.64 2.01 -2.01", "Zn -2.50 -2.41 -1.05", "Zn -2.50 1.05 2.41", "Zn 1.06 -2.46 2.46"], "next_state_found": {"method": "HSE06", "higher_by_eV": {"HSE06": 0.41}, "net_spin_μB": 0, "structure": "One Se lies between the sites, with 1 Se at 2.41 Å and 2 Zn at 2.69 to 2.70 Å. A 4-fold site of Se is empty, 2.23 Å from the Se. A 4-fold site of Zn is empty, 1.37 Å from the Se. A 4-fold site of Se is empty, 2.23 Å from the Se."}}, {"method": "HSE06", "charge": 1, "stable_for_fermi_levels_eV": [0.07, 0.08], "net_spin_μB": 1, "structure": "A 4-fold site of Se is empty. A 4-fold site of Zn is empty. The two empty sites are 2.45 Å apart. Its largest moments, in μB, are 0.52 on Se.", "energy_eV": {"HSE06": 8793.504}, "of_which_Kumagai_Oba_correction_eV": -0.004, "nearest_atoms": ["Se -0.57 2.03 -1.94", "Se 2.03 -0.58 -1.95", "Se 2.14 2.14 0.68", "Zn -2.44 -2.45 -1.05", "Zn 1.06 -2.47 2.43", "Zn -2.47 1.06 2.43"]}, {"method": "HSE06", "charge": 0, "stable_for_fermi_levels_eV": [0.08, 2.02], "net_spin_μB": 0, "structure": "A 4-fold site of Se is empty. A 4-fold site of Zn is empty. The two empty sites are 2.45 Å apart.", "energy_eV": {"HSE06": 8793.585}, "of_which_Kumagai_Oba_correction_eV": 0, "nearest_atoms": ["Se 2.00 2.00 0.61", "Se -0.61 2.00 -2.00", "Se 2.00 -0.61 -2.00", "Zn -2.44 1.08 2.44", "Zn 1.08 -2.44 2.44", "Zn -2.44 -2.44 -1.08"]}, {"method": "HSE06", "charge": -1, "stable_for_fermi_levels_eV": null, "net_spin_μB": 1, "structure": "A 4-fold site of Se is empty. A 4-fold site of Zn is empty. The two empty sites are 2.45 Å apart. Its largest moments, in μB, are 0.31 on Zn and 0.30 on Zn.", "energy_eV": {"HSE06": 8796.155}, "of_which_Kumagai_Oba_correction_eV": 0.234}, {"method": "HSE06", "charge": -2, "stable_for_fermi_levels_eV": [2.02, 2.42], "net_spin_μB": 0, "structure": "A 4-fold site of Se is empty. A 4-fold site of Zn is empty. The two empty sites are 2.45 Å apart. Of the host's other atoms, these have drawn together: Zn–Zn from 4.01 to 2.92 Å, Zn–Zn from 4.01 to 2.91 Å and Zn–Zn from 4.01 to 2.91 Å.", "energy_eV": {"HSE06": 8797.624}, "of_which_Kumagai_Oba_correction_eV": 0.697, "nearest_atoms": ["Zn 0.24 -1.82 1.82", "Zn -1.82 0.24 1.82", "Zn -1.82 -1.82 -0.24", "Se 2.02 2.02 0.59", "Se -0.59 2.02 -2.02", "Se 2.02 -0.59 -2.02"]}], "search": {"charges_tried": [-4, -3, -2, -1, 0, 1, 2, 3, 4], "r2SCAN_relaxations_in_the_small_cell": 371, "r2SCAN_relaxations_in_the_main_cell": 56, "HSE06_relaxations": 13}, "host_crystal": {"lattice": "relaxed in r²SCAN", "primitive_cell_Å": ["2.8330 -2.8330 0.0000", "-2.8330 0.0000 -2.8330", "2.8330 2.8330 0.0000"], "atoms_Å": ["Zn 0.0000 0.0000 0.0000", "Se 1.4165 -1.4165 -1.4165"], "static_permittivity_in_r2SCAN_xx_yy_zz": [9.5, 9.5, 9.5], "supercells": {"small": {"atoms": 64, "nearest_image_Å": 11.3}, "main": {"atoms": 216, "nearest_image_Å": 17.0, "matrix": [[-3, 0, 3], [-3, 0, -3], [-3, -6, -3]], "k_point": [0.23, -0.23, -0.25]}, "large": {"atoms": 440, "nearest_image_Å": 23.7}}}, "notes_on_the_results": {"notes_with_values_in_HSE06_unless_they_name_another_method": ["v_Se–v_Zn(+2) has more bonds between the host's anions than at 0, so its further holes may be held by the rearranged host as much as by the defect.", "v_Zn(+1) has more bonds between the host's anions than at -2, so its further holes may be held by the rearranged host as much as by the defect.", "v_Zn(+2) has a state in which atoms of the host have joined or left their sites to take the further holes, which isn't counted. It would lie under the less positive charges for a Fermi level below 0.29 eV."]}, "run_times": ["search of many r²SCAN relaxations, four at a time, in the small cell, 15 runs (62 to 63 atoms): 812 to 2,248 s each on 16 vCPUs (AMD EPYC).", "r²SCAN relaxation, in the main cell: 73 s on 32 vCPUs (AMD EPYC).", "r²SCAN relaxation, in the main cell, 57 runs: 6 to 20 s each on one H100.", "HSE06 band edges, in the primitive cell (2 atoms): 11 s on 32 vCPUs (AMD EPYC).", "r²SCAN band edges, in the primitive cell, 2 runs (2 atoms): 5 to 31 s each on 32 vCPUs (AMD EPYC).", "HSE06 relaxation, in the main cell, 14 runs: 16 to 149 s each on one H100.", "r²SCAN relaxation, in the large cell, 5 runs: 13 to 39 s each on one H100."]}